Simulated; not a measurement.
{"formula": "CaTiN2", "space_group": "Pmmn", "property": "Seebeck coefficient against doping and temperature", "of": {"carriers": "holes"}, "method": {"name": "Boltzmann equation at a constant relaxation time, on r²SCAN's bands with spin–orbit coupling", "program": "The DFT code and BoltzTraP2 26.3.1"}, "notes": ["BoltzTraP2 interpolated the bands from 238 k-points that symmetry leaves distinct, and misses further points near the edges by about 1 meV.", "Each mass is that of one parabolic band with as many holes and the same conductivity or Seebeck coefficient. Those are of the holes alone, and count the undoped crystal's own among them.", "The values without an axis are for grains of all orientations side by side.", "While one sign of carrier conducts, the coefficient depends on how the relaxation time changes with energy, and not on its length. The second set of values has scattering in proportion to the density of states, which in doped crystals missed measurements by more, nearly always falling short, and sometimes had the wrong sign.", "Doping only moves the Fermi level in the static crystal's bands, which is crude at 10²¹ per cm³. Phonon drag and polarons are left out, and whether the crystal can be so doped or so heated isn't calculated."], "caution": "Some of these results are doubtful; see the notes after them.", "structure": {"origin_choice": 2, "cell": {"a": 3.633, "b": 3.905, "c": 7.53}, "sites": [["Ca", "2a", 0.25, 0.25, 0.1503], ["Ti", "2a", 0.25, 0.25, 0.5926], ["N", "2a", 0.25, 0.25, 0.8362], ["N", "2b", 0.25, 0.75, 0.5248]], "relaxed_in": "r²SCAN", "starting_structure": "a measured one from the Crystallography Open Database"}, "values": {"net_doping_per_cm3": [1e+18, 1e+19, 1e+20, 1e+21], "seebeck_coefficient_microvolt_per_K": {"300 K": [459, 270, 133, 40], "600 K": [597, 401, 222, 86], "900 K": [642, 475, 285, 132]}, "seebeck_coefficient_with_scattering_by_density_of_states_microvolt_per_K": {"300 K": [376, 189, 57, 22], "600 K": [493, 298, 132, 33], "900 K": [516, 371, 189, 52]}, "seebeck_coefficient_by_axis_microvolt_per_K": {"a": {"300 K": [471, 282, 146, 39], "600 K": [611, 415, 233, 82], "900 K": [644, 480, 288, 124]}, "b": {"300 K": [452, 263, 129, 43], "600 K": [594, 398, 222, 90], "900 K": [642, 476, 288, 135]}, "c": {"300 K": [446, 254, 98, 19], "600 K": [549, 353, 172, 100], "900 K": [634, 438, 254, 163]}}, "conductivity_over_relaxation_time_1e18_per_ohm_m_s": {"300 K": [0.043, 0.43, 4.0, 37], "600 K": [0.04, 0.4, 4.0, 35], "900 K": [0.039, 0.38, 3.7, 33]}, "conductivity_over_relaxation_time_by_axis_1e18_per_ohm_m_s": {"a": {"300 K": [0.053, 0.52, 5.4, 58], "600 K": [0.055, 0.56, 5.7, 54], "900 K": [0.056, 0.55, 5.4, 49]}, "b": {"300 K": [0.058, 0.57, 5.1, 48], "600 K": [0.052, 0.52, 5.0, 46], "900 K": [0.05, 0.48, 4.8, 43]}, "c": {"300 K": [0.019, 0.19, 1.5, 5.1], "600 K": [0.014, 0.14, 1.2, 5.9], "900 K": [0.011, 0.1, 0.95, 6.7]}}, "undoped_seebeck_coefficient_microvolt_per_K": {"600 K": -282, "900 K": -172}, "undoped_seebeck_coefficient_with_scattering_by_density_of_states_microvolt_per_K": {"600 K": -409, "900 K": -400}, "undoped_seebeck_coefficient_by_axis_microvolt_per_K": {"a": {"600 K": -376, "900 K": -221}, "b": {"600 K": -301, "900 K": -188}, "c": {"600 K": 1097, "900 K": 828}}, "undoped_conductivity_over_relaxation_time_1e18_per_ohm_m_s": {"600 K": 0.00018, "900 K": 0.011}, "undoped_conductivity_over_relaxation_time_by_axis_1e18_per_ohm_m_s": {"a": {"600 K": 0.00028, "900 K": 0.017}, "b": {"600 K": 0.00023, "900 K": 0.014}, "c": {"600 K": 2.2e-05, "900 K": 0.0011}}, "undoped_carriers_of_each_sign_per_cm3": {"600 K": 1600000000000000.0, "900 K": 1e+17}, "fermi_level_below_the_valence_band_top_eV": {"300 K": [-0.07, 0.0, 0.09, 0.3], "600 K": [-0.21, -0.08, 0.05, 0.29], "900 K": [-0.37, -0.2, 0.0, 0.26]}, "conductivity_mass_in_electron_masses": {"300 K": [0.65, 0.66, 0.7, 0.77], "600 K": [0.7, 0.7, 0.71, 0.8], "900 K": [0.75, 0.75, 0.76, 0.86]}, "seebeck_mass_in_electron_masses": {"300 K": [0.76, 0.8, 1.1, 1.3], "600 K": [1.1, 1.1, 1.3, 1.5], "900 K": [1.3, 1.3, 1.4, 1.7]}, "highest_power_factor_over_relaxation_time_1e10_W_per_m_K2_s": {"300 K": 9.4, "600 K": 27, "900 K": 57}, "doping_at_that_power_factor_per_cm3": {"300 K": 3e+20, "600 K": 5e+20, "900 K": 1e+21}, "seebeck_coefficient_at_that_power_factor_microvolt_per_K": {"300 K": 89, "600 K": 122, "900 K": 132}, "with_a_coefficient_of_at_least_100_microvolt_per_K": {"highest_power_factor_over_relaxation_time_1e10_W_per_m_K2_s": {"300 K": 9.1}, "doping_at_that_power_factor_per_cm3": {"300 K": 2e+20}, "seebeck_coefficient_at_that_power_factor_microvolt_per_K": {"300 K": 101}}, "gap_of_these_bands_eV": 1.09}, "ground_state": {"method": "r²SCAN", "program": "dft", "energy_above_hull_meV_per_atom": 0, "magnetic_order": "none"}, "notes_on_the_results": {"notes": ["The undoped crystal's own electrons and holes change the coefficient by 10 μV/K or more up to 10¹⁸ per cm³ at 900 K, and the second set's often at heavier doping and lower temperature too. Those values hang on the gap, and on giving electrons and holes the same relaxation time. r²SCAN usually makes a gap too narrow. HSE06 gives these bands a gap of 1.84 eV.", "The bands have a gap of 1.09 eV, against a gap of 1.09 eV without spin–orbit coupling.", "Within 0.3 eV of their top, the valence bands have maxima at Γ (one valley) and at Γ (one valley, 0.10 eV lower).", "The undoped values hang on the gap, and the coefficient above all on the assumption that electrons and holes have the same relaxation time. At 600 K they hold only for a perfect crystal, since a real one's defects can outnumber so few carriers. At 600 K the coefficient can be tens of μV/K off, since the sums count no state over 18 kT from the Fermi level. At 300 K the gap is too wide for the sums to give them.", "The highest power factor is sought among the dopings of 10¹⁷ to 10²¹ per cm³ that give the coefficient the carriers' own sign, and leave the Fermi level within 0.5 eV of the gap. At 900 K it is still rising at one of those limits. At 300 K its coefficient is under 100 μV/K in size, so the carriers' own conduction of heat would leave a poor thermoelectric.", "The remaining notes are on the crystal's structure and ground state.", "At its size, the gap in r²SCAN is typically 20 to 40% too narrow, by our tests, and can be under half the real one."], "on_the_method": {"known_error": "In our only tests with gaps over 1 eV in r²SCAN, on three oxides and TiCoSb, whose gaps reach 2.2 eV, it fell short of all 14 measured coefficients, typically by a third."}}, "run_times": {"this_property": ["r²SCAN+SOC single point with band energies, 3 runs (8 atoms, 100 k-points): from 11 s (bands at 80 k-points) to 14 s (bands at 72 k-points) on 16 vCPUs (AMD EPYC), summing to 36 s.", "BoltzTraP2, band interpolation and Boltzmann transport (8 atoms, 6 bands, 238 irreducible k-points): 6 s on 4 vCPUs (Intel Xeon).", "BoltzTraP2, band interpolation and search for valleys (8 atoms, 6 bands, 238 irreducible k-points): 4 s on 4 vCPUs (Intel Xeon).", "Together these used 10 vCPU-minutes."]}}